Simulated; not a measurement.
{"formula": "Ca2Mg(CO3)3", "space_group": "P31c", "property": "Bader charges", "method": {"name": "r²SCAN, with Bader's analysis of the density", "program": "our DFT code", "known_error": "In our tests on over 100 crystals, our DFT code's and VASP's mean charges of an element differed by 0.01 e in the median, and by about 0.3 e at most, in perchlorates, where our DFT code's match a calculation with all the electrons."}, "notes": ["A Bader charge is not an oxidation state: in a salt it's usually smaller, and in an alloy it also counts how the atoms share the space.", "Our own script averages the atoms' charges, and gives any maximum of the density on a bond between two like atoms of a non-metal or metalloid to those atoms.", "The remaining notes are on the crystal's structure and ground state.", "The gap in r²SCAN is typically 20 to 30% too narrow, by our tests."], "values": {"mean_charges_e": {"Ca": 1.67, "Mg": 1.78, "C": 2.37, "O": -1.36}, "mean_basin_volumes_Å3": {"Ca": 12.2, "Mg": 4.7, "C": 3.0, "O": 14.5}}, "structure": {"cell": {"a": 4.843, "c": 16.598}, "sites": [["Ca", "2a", 0, 0, 0], ["Ca", "2b", "1/3", "2/3", 0.1816], ["Mg", "2b", "1/3", "2/3", 0.8394], ["C", "2a", 0, 0, 0.2667], ["C", "2b", "1/3", "2/3", 0.4115], ["C", "2b", "1/3", "2/3", 0.5936], ["O", "6c", 0.0389, 0.2827, 0.7657], ["O", "6c", 0.0516, 0.6305, 0.4129], ["O", "6c", 0.0725, 0.6752, 0.5933]], "relaxed_in": "r²SCAN", "starting_structure": "a calculated one from the Materials Project"}, "ground_state": {"method": "r²SCAN", "program": "our DFT code", "energy_above_hull_meV_per_atom": 12, "magnetic_order": "none"}, "run_times": {"this_property": ["Our DFT code, r²SCAN single point with Bader charges (30 atoms, 147 k-points): 20 s on 16 vCPUs (AMD EPYC)."]}}